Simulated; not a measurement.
{"formula": "Cd(SH)I", "space_group": "Pmn2_1", "property": "electric field gradients and quadrupole couplings", "method": {"name": "r²SCAN+rVV10", "program": "dft", "known_error": "In our tests on 74 crystals, 83 quadrupole couplings of various elements lay typically 10% from the measured ones, and within 25% four times in five, though small ones can be far off."}, "notes": ["The gradients are for atoms at rest. Vzz is the tensor's principal value of largest size. A coupling is the size of eQVzz/h, for the isotope's tabulated quadrupole moment Q (Stone, IAEA, INDC(NDS)-0833, 2021).", "Spin–orbit coupling is left out, which can move the gradients at and beside I. In our tests it moved some heavy elements' by next to nothing, and Bi's in Bi₂Se₃ by over half.", "Our tests had no ²H.", "The remaining notes are on the crystal's structure and ground state.", "The gap in r²SCAN+rVV10 is typically 20 to 30% too narrow, by our tests.", "With spin–orbit coupling a gap in r²SCAN+rVV10 is usually too narrow, so it needn't be nearer the real one than the gap without."], "caution": "Some of these results are doubtful; see the notes after them.", "structure": {"cell": {"a": 4.131, "b": 6.984, "c": 6.511}, "sites": [["Cd", "2a", 0, 0.2041, 0], ["H", "2a", 0, 0.7701, 0.1425], ["S", "2a", 0, 0.918, 0.277], ["I", "2a", 0, 0.5975, 0.7585]], "relaxed_in": "r²SCAN+rVV10", "starting_structure": "a calculated one, made by putting other elements into a structure from the Materials Project or the Crystallography Open Database and relaxing it with the learned potential PET-OMat"}, "values": {"sites": {"Cd": {"Vzz_1e21_V_per_m2": 4.29, "asymmetry": 0.57}, "H": {"Vzz_1e21_V_per_m2": 2.0, "asymmetry": 0.01, "isotope": "2H", "quadrupole_coupling_size_MHz": 0.138, "highest_NQR_line_MHz": 0.104}, "S": {"Vzz_1e21_V_per_m2": 10.8, "asymmetry": 0.09, "isotope": "33S", "quadrupole_coupling_size_MHz": 18.1, "highest_NQR_line_MHz": 9.08}, "I": {"Vzz_1e21_V_per_m2": -22.5, "asymmetry": 0.81, "Vzz_axis": "at 16° to the line to its nearest atom, an H", "isotope": "127I", "quadrupole_coupling_size_MHz": 374, "highest_NQR_line_MHz": 102}}}, "ground_state": {"method": "r²SCAN+rVV10", "program": "dft", "energy_above_hull_meV_per_atom": 6, "magnetic_order": "none"}, "notes_on_the_results": {"notes": ["By Löwdin's projections, I's p orbital along the axis of Vzz holds 1.93 electrons, and the two across it 1.83 each on average. These counts move charge from anions to cations, so they compare only between sites with like neighbours, and to about 0.03 electron. In our tests an imbalance of under 0.2 electron followed the gradient poorly.", "Where the asymmetry is near 1, Vzz's sign and axis say little.", "The remaining notes are on the crystal's structure and ground state.", "The crystal's strongest bonds, judged by their lengths, formed layers before its relaxation, and now form a three-dimensional network."]}, "run_times": {"this_property": ["r²SCAN+rVV10 single point with electric field gradients (8 atoms, 224 k-points): 23 s on 4 vCPUs (Intel Xeon).", "r²SCAN+rVV10 single point (8 atoms, 224 k-points): 25 s on 4 vCPUs (Intel Xeon).", "Together these used 3.2 vCPU-minutes."]}}